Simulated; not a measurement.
{"title": "Diffusion of Zr through Ti₂N, by Ti vacancies", "series": ["Guests in Ti₂N, on the Ti site", "Zr in conducting nitrides, on a metal's site"], "method": "Plane-wave PAW DFT in our DFT code, in a neutral periodic cell of the ideal crystal, of fixed size, at 0 K, with no zero-point energy or spin–orbit coupling. The learned potential PET-MAD-S 1.6 proposed starting structures, and gives none of the values. r²SCAN relaxed them with quicker settings: a 2×2×2 k-mesh, a smearing of 0.2 eV, coarser grids, larger cores for a host's late metals, and plane waves that fade out around 390 eV. r²SCAN's energies are single points at those structures, on a 6×6×6 mesh (interpolated from a coarser one) with that cutoff at 510 eV and a search for lower electronic and magnetic states, and are extrapolated from a smearing of 0.1 eV to none. PBEsol, RPBE and optB86b-vdW gave single points on the coarse mesh, with spin only where r²SCAN has moments and with those structures stretched to each one's own lattice, and take r²SCAN's correction for the mesh.", "search": "The potential found 16 forms and tried 68 paths between them. r²SCAN then made 16 relaxations, screened the saddles that could matter by single points, and made 10 climbing-image elastic bands, from bent starts. No saddle's vibrations were calculated. The search allows one vacancy, within 5.2 Å of the guest, and at most one host atom on a wrong site, so it leaves out clusters of vacancies. This is diffusion through the perfect lattice, while in a real film grain boundaries are often much faster.", "definitions": "The migration barrier is the highest saddle of the lowest path found on which the guest can travel without end, over the defect's lowest form. The pair has to travel as a whole, so the vacancy must also get round the guest, or leave it and come back. A binding energy is positive where the two attract. The activation energies are the highest saddle over the lone guest on its site, with and without the cost of making the vacancy, and hold at low temperature while few guests are paired. But where a vacancy costs less than the binding energy, most guests on these sites are paired in equilibrium, so the one with equilibrium vacancies counts from the pair, and equals the migration barrier. Clusters aren't allowed for. A guest that prefers another sort of site has to pay that difference too. A removed host atom goes to a reservoir at either of two limits. Each is where the host meets that pure element (hexagonal close-packed Ti; N₂ gas) or, if that comes first, where the other element's vacancies cost nothing. Each method has its own limits, which are named as in r²SCAN. These are outer bounds, which ignore antisites, the host's other compounds and any that the guest would form. A relaxation volume is by how much the defect would swell the crystal at a fixed shape (which the bulk modulus also assumes), and directions are on the conventional cell's three axes.", "known_errors": "Against measurements, the main method's activation energies with equilibrium vacancies, taken at a pure element's chemical potential or midway between the two and not at these records' narrower limits, were 51% off on average (2.25 eV, and at worst 101% too high, for Mo in MoSi₂) for 10 cases in TiC, ZrC, NbC, NiAl, MoSi₂, TiSi₂, CoSi₂ and TiN, and 9 were too high. That misses our mark for the values. The other functionals erred alike. The cell's size and the search's limits explain a part. The rest, which wasn't tested, is probably that real samples are off stoichiometry, and diffuse by clusters of defects or along boundaries. So diffusion in a real film may be many decades faster. The barrier wasn't checked apart from the other terms. In tests, a final mesh 1.6 times as dense moved 9 barriers by 0.01 eV on average (0.4% of their size, and 0.03 eV at most), and 21 vacancies' formation energies by 0.03 eV on average (1.4% of their size, and 0.13 eV at most). Cells of twice the size moved 14 barriers by 0.09 eV on average (3.0% of their size, and 0.39 eV at most), and 12 vacancies' formation energies by 0.07 eV on average (2.3% of their size, and 0.29 eV at most). VASP in our DFT code's place moved 7 barriers by 0.01 eV on average (0.3% of their size, and 0.02 eV at most), and 4 vacancies' formation energies by 0.01 eV on average (0.3% of their size, and 0.02 eV at most). The search can miss a lower path or form. Of 53 routes that a test searched again, twice as hard and with other potentials, 4 ended with a saddle or a resting form over 0.1 eV lower, and 2 with one that much higher, by up to 23% of the barrier. Binding energies are less sure in proportion. The denser mesh moved 7 of them by 0.03 eV on average (9% of their size, and 0.06 eV at most), and the larger cells moved 10 by 0.04 eV (10%, and 0.14 eV at most).", "host": {"name": "Ti₂N", "structure": "anti-rutile", "space_group": "P4_2/mnm (136)", "r²SCAN lattice constants, Å": [4.935, 4.935, 3.023], "r²SCAN bulk modulus, GPa": 217, "supercell": "96 sites, at least 11.57 Å from their images", "formation energy, eV per atom": {"r²SCAN": -1.47, "PBEsol": -1.47, "RPBE": -1.18, "optB86b-vdW": -1.45}, "r²SCAN chemical potentials, in eV from the pure elements'": {"Ti-rich": {"Ti": 0.0, "N": -4.4}, "N-rich": {"Ti": -2.2, "N": 0.0}}}, "values": {"migration barrier, eV": {"r²SCAN": 2.44, "PBEsol": 2.39, "RPBE": 2.26, "optB86b-vdW": 2.3}, "vacancy's formation energy, eV": {"against pure Ti": {"r²SCAN": 3.86, "PBEsol": 4.1, "RPBE": 3.46, "optB86b-vdW": 3.94}, "Ti-rich": {"r²SCAN": 3.86, "PBEsol": 4.1, "RPBE": 3.46, "optB86b-vdW": 3.94}, "N-rich": {"r²SCAN": 1.66, "PBEsol": 1.89, "RPBE": 1.69, "optB86b-vdW": 1.76}}, "activation energy with equilibrium vacancies, eV": {"Ti-rich": {"r²SCAN": 6.11, "PBEsol": 6.3, "RPBE": 5.56, "optB86b-vdW": 6.06}, "N-rich": {"r²SCAN": 3.91, "PBEsol": 4.1, "RPBE": 3.79, "optB86b-vdW": 3.89}}, "binding energy of the lowest pair, eV": {"r²SCAN": 0.18, "PBEsol": 0.18, "RPBE": 0.16, "optB86b-vdW": 0.18}, "activation energy at a fixed concentration of vacancies, eV": {"r²SCAN": 2.25, "PBEsol": 2.21, "RPBE": 2.1, "optB86b-vdW": 2.12}, "r²SCAN binding energy of a pair 4.66 Å apart, partly with the quicker settings, eV": 0.01, "the path's highest hop that moves the guest": {"in which": "the guest moves 2.74 Å", "its top over the lowest pair, eV": {"r²SCAN": 2.08, "PBEsol": 2.01, "RPBE": 2.0, "optB86b-vdW": 1.95}}, "directions": "That barrier is for travel along [0 0 1] or any equivalent. A vacancy that goes further than 5.2 Å from the guest wasn't tried, and might open more directions at that barrier.", "migration barrier in all three dimensions (an upper bound), eV": {"r²SCAN": 2.48, "PBEsol": 2.43, "RPBE": 2.3, "optB86b-vdW": 2.33}, "agreement": "r²SCAN, PBEsol, RPBE and optB86b-vdW put the migration barrier from 2.26 to 2.44 eV, a spread of 7% of r²SCAN's value."}, "rates": {"about": "Each is log₁₀ of a rate in s⁻¹, as ν exp(−E/kT) with that functional's energy. ν is 5.5 THz, the frequency in a sine-shaped well of the limiting hop's r²SCAN height, length and mass. That leaves out the entropy and the number of equivalent hops, which can add two or more decades, and an error of 0.1 eV is 0.75 decades at 400 °C.", "one pair's passages over the highest saddle": {"100 °C": {"r²SCAN": -20.2, "PBEsol": -19.5, "RPBE": -17.8, "optB86b-vdW": -18.3}, "400 °C": {"r²SCAN": -5.5, "PBEsol": -5.1, "RPBE": -4.2, "optB86b-vdW": -4.5}, "800 °C": {"r²SCAN": 1.3, "PBEsol": 1.5, "RPBE": 2.1, "optB86b-vdW": 2.0}}}, "the lowest form, in r²SCAN": {"form": "The guest is on a site of Ti, 0.06 Å from its centre. Empty site: Ti (2.8 Å from the guest).", "guest's nearest atoms' distances, Å": {"N": [2.15, 2.15, 2.2]}, "guest's moment, μB": 0.0, "relaxation volume, Å³": 3.1, "atoms around the guest (x y z from it, Å)": "N 1.01 1.01 1.61; N 1.01 1.01 -1.61; N -1.56 -1.56 0.00; Ti 2.46 -0.44 1.54; Ti -0.44 2.46 1.54; Ti 2.46 -0.44 -1.54; Ti -0.44 2.46 -1.54; Ti -2.54 -0.53 -1.52; Ti -2.54 -0.53 1.52; Ti -0.53 -2.54 1.52; Ti -0.53 -2.54 -1.52; Ti -0.06 -0.06 3.08; Ti -0.06 -0.06 -3.08"}, "the highest saddle, in r²SCAN": {"on a hop in which": "an atom of Ti moves 2.82 Å", "that atom's nearest atoms' distances, Å": {"N": [1.95, 2.25]}, "guest's nearest atoms' distances, Å": {"N": [2.12, 2.19, 2.19]}, "guest's moment, μB": 0.0, "relaxation volume, Å³": 3.9, "atoms around the guest (x y z from it, Å)": "N 1.10 1.00 1.52; N -1.46 -1.63 -0.06; N 1.12 0.97 -1.61; Ti 2.14 1.93 -0.03; Ti -0.35 2.41 -1.63; Ti 0.08 -0.08 2.95; Ti -2.48 -0.66 1.47; Ti -2.43 -0.60 -1.59; Ti -0.40 -2.58 1.46; Ti 2.59 -0.54 1.46; Ti -0.39 -2.56 -1.57; Ti 2.56 -0.53 -1.58; Ti 0.09 -0.11 -3.10; Ti -2.84 1.86 -0.07"}, "path": {"about": "Energies here are r²SCAN's with the quicker settings, over form A, which is the lowest with the final ones. These hops can be repeated without end, and each round advances the guest by 3.02 Å along [0 0 1] on average.", "forms": {"A": {"energy, eV": 0.0, "form": "The guest is on a site of Ti, 0.06 Å from its centre. Empty site: Ti (2.8 Å from the guest)."}, "B": {"energy, eV": 0.02, "form": "The guest is on a site of Ti, 0.11 Å from its centre. Empty site: Ti (2.8 Å from the guest)."}, "C": {"energy, eV": 0.12, "form": "The guest is on a site of Ti, 0.05 Å from its centre. Empty site: Ti (4.9 Å from the guest)."}, "D": {"energy, eV": 0.05, "form": "The guest is on a site of Ti, 0.1 Å from its centre. Empty site: Ti (2.9 Å from the guest)."}, "E": {"energy, eV": 0.18, "form": "The guest is on a site of Ti, 0.04 Å from its centre. Empty site: Ti (5.0 Å from the guest)."}}, "hops": [{"from": "B", "to": "C", "in which": "an atom of Ti moves 2.83 Å", "top, eV": 2.29}, {"from": "C", "to": "B", "in which": "an atom of Ti moves 2.83 Å", "top, eV": 2.29}, {"from": "B", "to": "D", "in which": "the guest moves 2.74 Å", "top, eV": 2.06}, {"from": "D", "to": "E", "in which": "an atom of Ti moves 2.82 Å", "top, eV": 2.41}, {"from": "E", "to": "D", "in which": "an atom of Ti moves 2.82 Å", "top, eV": 2.41}, {"from": "D", "to": "B", "in which": "the guest moves 2.74 Å", "top, eV": 2.06}]}, "run_times": ["r²SCAN relaxation of the perfect supercell, in our DFT code (96 atoms): 59 s on 16 vCPUs (AMD EPYC).", "r²SCAN single points at the full cutoff, on the fine mesh with a search for lower electronic states, and on the coarse mesh, in our DFT code, 2 runs (95 to 96 atoms): 547 to 1,086 s each on 16 vCPUs (AMD EPYC, Intel Xeon).", "single points in PBEsol, RPBE, optB86b-vdW, in our DFT code, 2 runs (95 to 96 atoms): 85 to 91 s each on 8 vCPUs (AMD EPYC).", "relaxations of a reference crystal or molecule in each functional, in our DFT code, 8 runs (2 to 6 atoms): 7 to 43 s each on 8 vCPUs (AMD EPYC).", "a search for forms and paths with the learned potential PET-MAD-S 1.6, which only proposes structures (95 atoms): 662 s on 8 vCPUs (AMD EPYC).", "a stretch of the search for the lowest path, which is many r²SCAN relaxations and elastic bands, in our DFT code (95 atoms): 140 s on one H100.", "r²SCAN single points at the full cutoff, on the fine mesh with a search for lower electronic states, and on the coarse mesh, in our DFT code, 9 runs (95 to 96 atoms): 28 to 38 s each on one H100.", "single points in PBEsol, RPBE, optB86b-vdW, in our DFT code, 2 runs (95 to 96 atoms): 11 to 36 s each on one H100.", "a search for single sites' forms with the learned potential PET-MAD-S 1.6, which only proposes structures, 2 runs (95 to 96 atoms): 91 to 418 s each on 4 vCPUs (AMD EPYC, Intel Xeon).", "r²SCAN relaxations of one site, in our DFT code, 2 runs (95 to 96 atoms): 77 to 261 s each on 8 vCPUs (AMD EPYC, AMD EPYC 9755)."]}